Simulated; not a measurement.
{"material": "amorphous Be₂Y₂O₅ on monolayer MoS₂", "family": "amorphous insulators on monolayer channels", "design": {"channel": "MoS2", "host": "Be", "guest": "Y", "share": 0.5, "nitrogen": 0}, "what": "band alignment of amorphous Be₂Y₂O₅ and monolayer MoS₂, as the mean of 16 stacks", "method": "A stack is periodic, with one perfect trigonal prismatic sheet of 12 formula units between the two faces of a film of the insulator. The film was melted and quenched alone by the learned potential PET-MAD, with every mass set to 25 u, and four hydrogens on each face, which extra anions balance (two H₂O in an oxide). Restraints kept it within 21 Å, the anions apart, and each hydrogen on an anion near its face. That potential, with D3's dispersion, laid the sheet on the film and set the stack's height. Then r²SCAN+rVV10 relaxed its atoms for up to about eight steps at Γ, and r²SCAN at one other k-point lined up the sheet and the film's middle by the potentials at their atoms. The insulator's edges are medians over 6 cells of the glass alone, which PET-MAD quenched and r²SCAN relaxed. They are from PBE0 with 1/ε∞ of exact exchange, in one snapshot of PET-MAD's zero-point and 300 K vibrations. The sheet is cut from the 2H crystal, as r²SCAN+rVV10 relaxes that. Its edges are the free sheet's in HSE06, each moved as spin–orbit coupling moves r²SCAN's. The code is our DFT code, but for the crystal, the spin–orbit shifts and the glass's ε∞, which are VASP's. The optical permittivity is from r²SCAN in VASP.", "check_against_measurements": {"summary": "This method failed its check, against 20 barriers for holes by photoemission on MoS₂ and WS₂ of one or more layers. A change of insulator was 1.31 eV off (root mean square), where 0.5 was allowed and predicting no change gives 1.28. The values were 1.0 eV off, and the worst, one each of TiO₂ and ZnO, 2.5 eV. Three changes of channel on silica were 0.95 eV off, against 0.57. Six conduction edges by internal photoemission were from 0.4 eV too low to 1.4 eV too high. These figures are from before hydrogen was tethered to the anions in the melt. The channel's gap, which the barrier for electrons subtracts, is unchecked, as are the density, the permittivity and the bonds.", "properties": {}}, "caveats": ["The barriers rest on the dipoles of the film's faces, which the potential and the assumed amount of hydrogen set, and the standard errors leave that out. The potential feels no long-range field, and nothing keeps a film unpolarised. So a stack's barriers are for the film's middle, between faces whose own can differ by 2 eV. An insulator that is grown on a sheet may meet it quite differently, and its screening of the sheet's gap isn't included.", "A stack has a gap if r²SCAN gives it over 0.3 eV at its one k-point. The others are averaged in, and the mean is unsound if they are the majority.", "By our own rule, a cell is partly crystallised if its cations' strongest Bragg peak is over half a perfect crystal's. Glassy ones have 0.15 to 0.4 of it, and some lie between.", "The hybrid's gaps of these glasses can miss those of real films by about 2 eV either way. Silica's is 9.9 eV against a measured 8.9 (Afanas'ev and Stesmans, 2000).", "The quick quench leaves defects in some films, such as molecules of water, or silicon with under four anions."], "percent_of_stacks_with_a_gap": 100.0, "channel_gap_ev": 2.088, "values": {"electron_barrier_ev": 3.747, "hole_barrier_ev": 0.743, "insulator_gap_ev": 6.578, "density_g_cm3": 4.353, "optical_permittivity": 3.491}, "standard_errors_of_sampling": {"electron_barrier_ev": 0.091, "hole_barrier_ev": 0.064, "insulator_gap_ev": 0.082, "density_g_cm3": 0.024, "optical_permittivity": 0.014}, "standard_deviation_between_stacks_ev": 0.227, "with_the_glass_edges_from": {"r2scan": {"electron_barrier_ev": 3.137, "hole_barrier_ev": -0.512}, "hse06": {"electron_barrier_ev": 3.4, "hole_barrier_ev": 0.266}, "dielectric_dependent_pbe0_at_rest": {"electron_barrier_ev": 3.847, "hole_barrier_ev": 0.905}}, "partly_crystallised_but_counted_with_the_rest": {"stacks": "0 of 16", "cells_of_the_glass": "0 of 6"}, "estimate_for_four_sheets": {"how": "No such stack was calculated. Four free sheets' edges are placed by the potentials at their outermost sheet's atoms, in the monolayer's line-up. They are from a 6×6 k-mesh, which can widen the gap by about 0.1 eV.", "electron_barrier_ev": 3.755, "hole_barrier_ev": 1.283, "channel_gap_ev": 1.541}, "definitions": "The barrier for holes is the channel's valence edge less the insulator's, and that for electrons is the insulator's conduction edge less the channel's. By our own rule, the glass's valence edge passes over one filled level for every 20 anions, which in oxides usually puts it 0.2 to 0.7 eV under the highest, and with nitrogen can put it further. Its conduction edge passes over up to as many empty levels that are spread over fewer than ten atoms.", "run_times": ["r²SCAN and HSE06 on the channel in our DFT code, 2 runs (3 to 12 atoms): 8 to 30 s each on 16 vCPUs (AMD EPYC, Intel Xeon).", "melt, quench and vibrations of the glass with PET-MAD, 6 runs (117 atoms): 1,626 to 2,444 s each on 4 vCPUs (AMD EPYC).", "r²SCAN relaxation of the glass in our DFT code, 6 runs (117 atoms): 111 to 686 s each on 16 vCPUs (AMD EPYC, Intel Xeon).", "levels of the glass in our DFT code, once with HSE06 and twice with dielectric-dependent PBE0, 6 runs (117 atoms): 167 to 436 s each on 16 vCPUs (AMD EPYC, Intel Xeon).", "melt and quench of the film with PET-MAD, 16 runs (138 atoms): 2,258 to 4,412 s each on 4 vCPUs (AMD EPYC).", "relaxation of the sheet on the film with PET-MAD and D3, 16 runs (174 atoms): 532 to 714 s each on 4 vCPUs (AMD EPYC).", "r²SCAN+rVV10 relaxation of the stack in our DFT code, 16 runs (174 atoms): 68 to 179 s each on 16 vCPUs (AMD EPYC, Intel Xeon)."]}